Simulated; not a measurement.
{"formula": "Na3CdSbSe4", "space_group": "P2_1/c", "property": "orbital make-up of the electronic states", "method": {"name": "r²SCAN+rVV10, with Löwdin's projections of the states", "program": "our DFT code", "known_error": "In our tests on 61 crystals, our DFT code and VASP agreed within 0.05 eV on a centre and 1 point on a share nine times in ten, but another choice of orbitals often changes a share by 10 to 60% of itself, and typically moves a centre by 0.1 eV, or by 0.3 for an early metal's d and 0.7 for a metal's p."}, "notes": ["Our DFT code projects the states on free atoms' orbitals, made orthogonal by Löwdin's method, and our own script averages over energy, so counts and shares are approximate.", "A shell's centre is the mean energy of the middle 80% of its filled states, over all its element's atoms, and its marks are the means around their 10% and 90% points. Its count includes its share of the bonds, so a formally empty shell has one too.", "In our tests against measurement (in arXiv:1505.05245 and arXiv:2007.11150), r²SCAN put the d states of Zn and Cd 1.6 to 3.2 eV too high.", "Energies are from the valence-band top, and states are counted down to −17 eV. A shell may have gaps between its marks, so its centre is a mean and needn't be a level. Weight in a distant band can pull a mark far out, and the centre too.", "The shares of the highest filled and the lowest empty state are means over any states that are degenerate with them. Those within 0.3 eV can differ, since a flatter band nearby can outweigh that state.", "The rest of the states lies in shells that aren't named, such as most elements' outer s, or in no orbital, as between the atoms. Most metals' empty p shells aren't projected on, so their neighbours' counts and shares take in part of that weight.", "These states are calculated without spin–orbit coupling, which would split Sb 5p and Se 4p.", "The remaining notes are on the crystal's structure and ground state.", "The gap in r²SCAN+rVV10 is typically 20 to 30% too narrow, by our tests."], "values": {"filled_shells": {"Cd 4d": {"electrons_per_atom": 10.0, "centre_eV": -7.77, "lower_mark_eV": -8.0, "upper_mark_eV": -7.6}, "Sb 5s": {"electrons_per_atom": 1.8, "centre_eV": -8.44, "lower_mark_eV": -13.1, "upper_mark_eV": -2.2}, "Sb 5p": {"electrons_per_atom": 2.6, "centre_eV": null, "lower_mark_eV": null, "upper_mark_eV": -1.2}, "Se 4p": {"electrons_per_atom": 5.0, "centre_eV": -1.67, "lower_mark_eV": -3.9, "upper_mark_eV": -0.4}}, "shares_within_0.3_eV_of_the_valence_band_top_percent": {"Se 4p": 82, "Sb 5s": 7, "Sb 5p": 7, "Cd 4d": 1, "the rest": 3}, "shares_within_0.3_eV_of_the_conduction_band_bottom_percent": {"Sb 5p": 38, "Se 4p": 29, "Sb 5s": 4, "the rest": 29}, "shares_of_the_highest_filled_state_percent": {"Se 4p": 80, "Sb 5s": 8, "Sb 5p": 8, "Cd 4d": 2, "the rest": 3}, "shares_of_the_lowest_empty_state_percent": {"Sb 5p": 34, "Se 4p": 31, "Sb 5s": 5, "the rest": 30}}, "structure": {"cell": {"a": 7.293, "b": 15.947, "c": 8.28, "beta": 106.6}, "sites": [["Na", "4e", 0.1334, 0.155, 0.2788], ["Na", "4e", 0.2561, 0.564, 0.0638], ["Na", "4e", 0.2703, 0.5635, 0.5702], ["Cd", "4e", 0.3547, 0.7459, 0.8421], ["Sb", "4e", 0.2154, 0.148, 0.8024], ["Se", "4e", 0.0162, 0.0161, 0.757], ["Se", "4e", 0.1198, 0.7473, 0.0332], ["Se", "4e", 0.4277, 0.1087, 0.6055], ["Se", "4e", 0.4338, 0.1138, 0.1061]], "relaxed_in": "r²SCAN+rVV10", "starting_structure": "a measured one from the Crystallography Open Database"}, "ground_state": {"method": "r²SCAN+rVV10", "program": "our DFT code", "energy_above_hull_meV_per_atom": 0, "magnetic_order": "none"}, "notes_on_the_results": {"notes": ["Part of Sb 5p lies far down, among the s bands, which pull its lower mark down to −10.1 eV, and can pull its centre too, which comes out at −3.55 eV, so neither is given as a value."]}, "run_times": {"this_property": ["Our DFT code, r²SCAN+rVV10 single point with density of states (36 atoms, 48 k-points, 224-point k-mesh for the density of states): 3.3 min on 16 vCPUs (AMD EPYC)."]}}